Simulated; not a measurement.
{"formula": "La3MgN3", "space_group": "P4/mmm", "property": "optical response and colour of a metal", "method": {"name": "r²SCAN", "program": "dft", "known_error": "In our tests on 21 metals, its reflectance near 633 nm missed the measured one by 4 percentage points in the median, but by 19 to 28 in copper, TiN and AuAl₂, and in an earlier test by 38 in VN."}, "notes": ["The spectrum is that of independent particles, without local fields or spin–orbit coupling. The free electrons' damping isn't calculated, but taken as 0.1 eV. The transitions between bands are smeared by 0.1 eV, and their lifetimes, which would smooth peaks and dips, are left out.", "A reflectance is a flat surface's at normal incidence, and the colour is that of its mirror reflection in daylight. They and ε are means over polarisations. The film is free-standing and has that mean ε, and the sunlight is AM1.5G. The sphere is far smaller than the wavelength, and a value for a range is a mean over photon energy. The dip is the lowest clear local minimum from 390 to 750 nm, and its place is only rough.", "These are the figures of the magnetic order that is given, and can change much with that order. The plasma energy and colour can be far off if the moments are false. r²SCAN misplaces the f levels of La, so the transitions from or to them are unreliable.", "The lowest plasmon is taken as the first energy at which ε₁ rises through zero with an ε₂ under 2, or under 5 if that zero is sharp. The strongest peak of energy loss can lie far higher. Over 8 eV ε₁ often grazes zero, so the plasmon can be many eV wide, and another zero could have counted. Its energy hasn't been tested against measurement."], "caution": "The crystal's structure or ground state is in some doubt; see the notes after the results.", "values": {"unscreened_plasma_energy_of_free_electrons_eV": 2.64, "least_unscreened_plasma_energy_over_polarisations_eV": 2.37, "polarisation_of_plasmon_and_onset": "along c", "lowest_plasmon_eV": 11.88, "interband_onset_eV": null, "reflectance_percent": {"450 nm": 20, "550 nm": 24, "633 nm": 26, "650 nm": 25}, "permittivity_at_633_nm": {"ε1": 4.2, "ε2": 5.6}, "dip_in_reflectance": {"wavelength_nm": 450, "reflectance_percent": 20}, "interband_ε2": {"0.5 eV": 15, "0.75 eV": 8.5, "1 eV": 6.1, "1.25 eV": 6.8, "1.5 eV": 5.6, "2 eV": 5.6, "3 eV": 3.9, "5 eV": 7.0}, "colour_CIELAB": {"L*": 56, "a*": 1, "b*": 7, "C*": 7}, "sunlight_absorbed_by_an_opaque_piece_percent": 70, "daylight_through_a_10_nm_film_percent": 60, "width_of_hyperbolic_range_eV": 0.0, "absorption_of_a_small_sphere_in_water_um2_per_um3": {"400 to 700 nm": 14, "700 to 1350 nm": 12}, "mean_interband_ε2_from_800_to_2500_nm": 7.8}, "structure": {"cell": {"a": 3.747, "c": 9.614}, "sites": [["La", "1a", 0, 0, 0], ["La", "2h", 0.5, 0.5, 0.2679], ["Mg", "1b", 0, 0, 0.5], ["N", "1c", 0.5, 0.5, 0], ["N", "2g", 0, 0, 0.2699]], "relaxed_in": "r²SCAN", "starting_structure": "a calculated one from the Alexandria database"}, "ground_state": {"method": "r²SCAN", "program": "dft", "energy_above_hull_meV_per_atom": 61, "magnetic_order": "ferromagnetic", "kind_of_order_is_decided_in_this_method": false}, "notes_on_the_results": {"notes": ["The free electrons' plasma energy is 2.64 eV (2.4 across c and 3.1 along c). The plasmon is given for light polarised along c, where the crystal conducts best. That polarisation's ε₁ first rises through zero at 1.31 eV, but with an ε₂ of 5.9 that is too damped to count as a plasmon. The lowest zero that is sharp, or has little loss, is the plasmon at 11.88 eV.", "Up to 8 eV, the mean ε₂ of the transitions between bands has local peaks of 4.9 at 3.4 eV and 7.1 at 5.2 eV. For light polarised along c, the ε₂ of the transitions between bands is already over 1 at 0.3 eV, the lowest energy that is looked at, so no onset is given. A clear window, in which it stays under 1 just above the plasmon, is looked for only where the plasmon lies under 5 eV.", "At 633 nm, depending on the polarisation, it reflects 27% across c and 23% along c, a contrast of 4 points.", "Between 0.5 and 5 eV, a small sphere of it in water absorbs with its most prominent peak at 2.44 eV, where its cross-section for each volume is 16 μm² per μm³ and ε is 3.3 + 4.4i for the polarisation that absorbs most. By 5 eV that cross-section has risen further, to 29. The sphere's plasmon needs ε₁ near −3.5 and a small ε₂.", "From 6.08 eV to 6.73 eV, ε₁ is negative for one polarisation and positive for another, and that is the widest of several such stretches. But to count as hyperbolic it has to be larger in size than ε₂ in both, and no such range is 0.05 eV wide. Within that stretch it comes nearest at 6.36 eV, where ε is 2.8 + 5.8i across c and −0.74 + 5.4i along c.", "The remaining notes are on the crystal's structure and ground state.", "The magnetic order is undecided, since no order with opposed spins was tried. DFT often gives a metal weak moments that the real one lacks, so this one's may not be real."]}, "run_times": {"this_property": ["r²SCAN single point with independent-particle optics (7 atoms, 726 k-points, 363-point k-mesh for the optics, 106 bands, k·p interpolation between the k-points, spin-polarised): 1.8 min on 4 vCPUs (AMD EPYC)."]}}